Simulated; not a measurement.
{"formula": "Cs2MnAuBr6", "space_group": "I4/mmm", "property": "refractive index and optical absorption", "method": {"name": "r²SCAN+U+rVV10 by independent particles, moved to HSE06's gap, without excitons, local fields, phonons or spin–orbit coupling", "program": "dft", "known_error": "We have no test on magnets, and in our tests on 54 other crystals with direct gaps over 1.2 eV, it missed the refractive index measured below the gap by 3% on average."}, "notes": ["In a magnet one shift for all transitions is crude, and those within an ion's own shell, which colour many such crystals, are missing. If p, d or f levels of Au form a band edge, spin–orbit coupling mixes them, which can shrink the spread between polarisations.", "HSE06 can hold up moments and open a false gap in a compound that is really a metal, as many with one d electron or a mixed valence are.", "The onsets share the error of HSE06's gap. We have no test on such magnets, and in our tests on 44 magnetic insulators of 3d metals HSE06 missed the measured gap by 0.7 eV on average.", "Coordinates of k are in the reciprocal axes of the conventional cell.", "The remaining notes are on the crystal's structure and ground state.", "In our tests on five chlorides and bromides, the gap in r²SCAN with a U was up to 1.5 eV too narrow.", "r²SCAN+U+rVV10 can choose the wrong magnetic order, or give one to a crystal that really has none."], "caution": "The crystal's structure or ground state is in some doubt; see the notes after the results.", "values": {"refractive_index_at_long_wavelengths": 2.52, "electronic_permittivity": 6.33, "refractive_index_at_589_nm": 1.65, "refractive_index_at_589_nm_by_polarisation": {"across c": 1.53, "along c": 1.91}, "birefringence_at_long_wavelengths": 0.588, "birefringence_at_589_nm": 0.378, "abbe_number": null, "onset_of_direct_absorption_at_1_per_μm_eV": 1.02, "onset_above_band_gap_eV": 0.14, "onset_of_direct_absorption_at_10_per_μm_eV": 1.37, "direct_absorption_at_589_nm_per_μm": 19, "efficiency_of_an_ideal_solar_cell_0.5_μm_thick_by_direct_absorption_percent": 25.4}, "structure": {"cell": {"a": 7.519, "c": 11.29}, "sites": [["Cs", "4d", 0, 0.5, 0.25], ["Mn", "2a", 0, 0, 0], ["Au", "2b", 0, 0, 0.5], ["Br", "4e", 0, 0, 0.2219], ["Br", "8h", 0.2563, 0.2563, 0]], "relaxed_in": "r²SCAN+U+rVV10 (U = 1.7 eV on Mn)", "starting_structure": "a calculated one from the Alexandria database"}, "ground_state": {"method": "r²SCAN+U+rVV10", "program": "dft", "energy_above_hull_meV_per_atom": 63, "magnetic_order": "ferrimagnetic"}, "notes_on_the_results": {"notes": ["Every transition is moved up by 0.44 eV, which makes the least direct gap 1.02 eV, as in HSE06. The band gap in HSE06 is 0.88 eV, and without phonons nothing is absorbed between the two.", "The transition across r²SCAN+U+rVV10's least direct gap, at a point near k = (0.43, 0, 0), is allowed: its Kane energy 2|p|²/m is 1.74 eV, as a mean over polarisations (2.6 across c and 0.00 along c).", "Some polarisation reaches 1 per μm at 1.02 eV, and at 1.41 eV all of them do, a spread of 0.39 eV. By axis, it is first reached at 1.02 eV across c and 1.41 eV along c.", "Up to 8 eV, the mean ε₂, smoothed by 0.1 eV, has peaks of 6.7 at 1.7 eV, 2.7 at 4.5 eV, 2.2 at 5.6 eV and 2.9 at 6.7 eV.", "Light of 589 nm lies above the direct gap, so the index there is the real part of a complex one, which we haven't tested and which can change fast with the wavelength. The mean index doesn't rise from 656 nm to 486, where it is 2.03 and 1.67, so it has no Abbe number.", "Sunlight (AM1.5G) offers 52.1 mA/cm² above the band gap of 0.88 eV, of which a film 500 nm thick on a mirror, with no reflection at its front, absorbs 46.9 by direct transitions. With only the radiative loss of a perfect absorber with that gap, a film's efficiency would be 25.4%.", "The remaining notes are on the crystal's structure and ground state.", "The crystal's relaxation moved far from the starting structure."]}, "run_times": {"this_property": ["HSE06 single point with band energies, 2 runs (10 atoms, 3×3×3 k-mesh, bands at 5 k-points, spin-polarised): 44 to 76 s each on 16 vCPUs (Intel Xeon).", "PBEsol+U single point, 2 runs (10 atoms, 2×2×2 k-mesh, spin-polarised): 12 s each on 4 vCPUs (Intel Xeon).", "PBEsol+U search for the lowest filling of the orbitals (10 atoms, 2×2×2 k-mesh, spin-polarised, light settings): 12 s on 4 vCPUs (Intel Xeon).", "r²SCAN+U+rVV10 single point with independent-particle optics (10 atoms, 5×5×5 k-mesh, 110 bands, k·p interpolation between the k-points, spin-polarised): 28 s on 16 vCPUs (AMD EPYC).", "r²SCAN+U+rVV10 single point with independent-particle optics (10 atoms, 5×5×5 k-mesh, 1 k-point for the optics, 22 empty bands, spin-polarised): 67 s on 16 vCPUs (Intel Xeon).", "Together these used 60 vCPU-minutes."]}}